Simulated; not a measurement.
{"material": "amorphous Fe₆₁B₂₁P₁₈", "nominal_atomic_percent": {"B": 21.0, "Fe": 61.0, "P": 18.0}, "how_its_cells_were_made": "The learned potential PET-OMat-S 1.0 cooled 4 melts of about 100 atoms (starting temperature 2100 to 2300 K) at 59 to 64 K/ps, with its pressure corrected to DFT's, to 45% of their starting temperature, and then to 300 K in a few ps. VASP, in r²SCAN at one k-point, with collinear spin from a ferromagnetic start, then relaxed each glass's atoms and volume at 0 K. So fast a quench leaves more disorder than a real glass has, and the composition may really crystallise or unmix.", "cell": "Number 2 of 4. One cell's values scatter about the glass's.", "atoms_in_the_cell": {"B": 22, "Fe": 62, "P": 18}, "structure": {"method": "A learned potential's quench, relaxed in r²SCAN by VASP.", "cubic_cell_side_angstrom": 10.198, "positions_angstrom": {"B": [[4.52, 2.17, 3.86], [2.25, 1.48, 1.81], [4.62, 3.47, 1.28], [7.91, 0.32, 7.83], [6.37, 8.58, 1.11], [5.38, 9.64, 4.86], [4.31, 9.7, 0.84], [5.98, 0.11, 0.93], [0.92, 2.16, 2.61], [6.23, 9.96, 8.09], [4.41, 0.46, 3.82], [5.94, 7.09, 0.22], [4.72, 5.32, 8.79], [5.63, 0.79, 9.53], [4.21, 2.59, 7.33], [4.04, 7.65, 3.13], [1.16, 7.07, 7.34], [0.06, 8.49, 7.11], [3.07, 2.64, 0.74], [9.68, 3.15, 2.64], [2.83, 0.31, 6.36], [9.05, 9.7, 6.85]], "Fe": [[9.65, 1.14, 3.82], [5.5, 8.85, 9.52], [0.74, 0.04, 2.03], [6.06, 6.82, 2.28], [8.39, 3.77, 7.12], [5.87, 5.01, 0.5], [4.62, 1.18, 5.76], [1.22, 5.5, 8.99], [4.4, 3.66, 5.3], [8.57, 4.05, 1.04], [9.66, 1.77, 0.9], [3.39, 4.71, 0.04], [4.46, 1.36, 1.86], [9.92, 5.32, 3.04], [6.56, 1.1, 4.03], [1.9, 7.42, 2.74], [2.08, 9.06, 7.71], [0.59, 4.44, 6.94], [8.09, 6.78, 4.27], [7.65, 0.06, 9.83], [7.98, 7.68, 0.36], [2.4, 1.27, 4.14], [0.73, 0.19, 6.04], [8.07, 8.33, 8.17], [1.15, 3.93, 1.28], [7.89, 10.12, 2.01], [3.03, 3.25, 2.76], [4.66, 8.84, 6.95], [8.32, 3.22, 4.37], [6.93, 9.52, 6.17], [4.6, 2.75, 9.43], [9.28, 8.71, 5.15], [6.42, 1.8, 7.85], [10.15, 6.52, 0.94], [0.82, 3.47, 4.29], [2.3, 2.37, 6.38], [4.05, 0.64, 8.16], [5.86, 3.55, 2.96], [9.52, 8.17, 2.76], [4.81, 6.15, 6.76], [3.21, 6.82, 8.61], [5.37, 9.23, 2.75], [6.59, 6.24, 8.57], [0.15, 7.72, 9.08], [2.98, 9.58, 2.41], [3.23, 4.42, 7.68], [8.85, 5.46, 9.11], [9.95, 10.16, 8.65], [2.6, 0.68, 10.17], [0.69, 6.88, 5.01], [8.66, 2.1, 8.87], [6.91, 5.11, 5.6], [8.39, 1.27, 6.07], [3.33, 6.31, 4.59], [5.66, 7.58, 4.7], [6.57, 2.26, 0.61], [9.32, 6.45, 6.93], [3.96, 5.45, 2.24], [5.7, 4.05, 7.42], [2.1, 2.92, 9.05], [3.3, 9.02, 4.82], [4.03, 7.61, 1.02]], "P": [[2.85, 7.32, 6.41], [10.18, 3.63, 9.51], [6.91, 7.22, 6.56], [3.36, 8.89, 9.46], [9.62, 9.27, 0.52], [8.13, 6.1, 1.99], [7.84, 2.23, 2.46], [1.91, 5.2, 3.29], [9.24, 5.02, 5.19], [1.03, 9.28, 4.01], [7.34, 9.03, 3.93], [7.12, 3.85, 9.17], [2.39, 4.52, 5.56], [1.61, 1.0, 8.04], [5.32, 5.46, 4.11], [6.58, 2.7, 5.71], [0.02, 2.36, 5.96], [2.18, 6.48, 0.62]]}}, "density": {"method": "The volume that VASP's r²SCAN gave after the learned potential's quench.", "known_error": "Against 31 measured amorphous metals it was 3% high on average, and its root-mean-square error in a change was 9%.", "g_per_cm3": 6.67}}